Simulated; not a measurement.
{"material": "amorphous B₀.₆Nb₀.₄O₁.₉ on 4H-SiC", "family": "amorphous insulators on GaN and silicon carbide", "design": {"channel": "4H-SiC", "host": "B", "guest": "Nb", "share": 0.4, "nitrogen": 0}, "what": "one cell of amorphous B₀.₆Nb₀.₄O₁.₉", "formula": "Nb16B24O76", "method": "Quenched from the melt with the learned potential PET-MAD, which also gave the vibrations, and relaxed with its cell in r²SCAN (our DFT code). The gap with vibrations is from one snapshot, so its difference from the gap at rest is noisy. A gap is at Γ. It passes over one filled level for every 20 anions, and up to as many empty ones that are spread over fewer than ten atoms. The optical permittivity is from r²SCAN in VASP.", "check_against_measurements": {"summary": "Barriers for holes were compared with 18 photoemission values from three groups, mostly of simple oxides on GaN. A change of insulator within one group's values was 0.63 eV off, against 1.03 eV for predicting no change, but among the metal oxides alone it was hardly better than predicting no change. Barriers for electrons failed the same check (1.6 eV off, no better than no change), and oxynitrides, the interface's own dipole and the other properties are unchecked.", "properties": {"barrier for holes": {"bar": "missed, with an error in a change of 0.63 eV, where 0.5 was allowed and predicting no change gives 1.03", "least_change_taken_as_resolved": "0.65 eV"}}, "failed": {"barrier for electrons": "an error in a change of 1.63 eV, against a bar of 0.50 and 1.60 for predicting no change"}}, "known_limit": "Against 12 measured cases on GaN and SiC, ten of this method's conduction edges were within about 0.8 eV, as often high as low. MgO's was about 3 eV too low, and that of an oxide of Al and Ti 1.5 eV too high. So a change in the barrier for electrons between insulators was no better than predicting none.", "caveats": ["By our own rule, a cell is partly crystallised if its cations' strongest Bragg peak is over half a perfect crystal's. Glassy ones have 0.15 to 0.4 of it, and some lie between.", "The hybrid's gaps of these glasses can miss those of real films by about 2 eV either way. Silica's is 9.9 eV against a measured 8.9 (Afanas'ev and Stesmans, 2000), and MgO's barriers on GaN are 2.3 eV for holes and 0.1 for electrons, against a measured 1.2 and 2.8 (Supardan and colleagues, 2019)."], "quench_ps": 14.4, "partly_crystallised": false, "density_g_cm3": 2.616, "optical_permittivity_zz": 2.959, "gap_ev": {"r2scan": 3.664, "hse06": 4.74, "dielectric_dependent_pbe0": 6.335, "dielectric_dependent_pbe0_with_vibrations": 5.979}, "cations": {"B": {"anions_around": 3.042, "median_bond_angstrom": 1.371}, "Nb": {"anions_around": 5.5, "median_bond_angstrom": 1.932}}, "largest_force_left_ev_angstrom": 0.07, "structure_from_learned_potential": {"lattice_angstrom": [[12.406, 0.0, 0.0], [0.0, 12.406, 0.0], [0.0, 0.0, 12.406]], "sites_fractional": [["O", 0.2801, 0.1851, 0.964], ["O", 0.9887, 0.2777, 0.6301], ["O", 0.0446, 0.6768, 0.9966], ["O", 0.0213, 0.9651, 0.5936], ["B", 0.0859, 0.8428, 0.7902], ["B", 0.2182, 0.0936, 0.2256], ["B", 0.3628, 0.4386, 0.9427], ["B", 0.8097, 0.774, 0.2064], ["O", 0.6493, 0.2117, 0.0468], ["O", 0.7632, 0.8399, 0.1332], ["O", 0.2848, 0.3087, 0.4166], ["Nb", 0.8502, 0.247, 0.6875], ["O", 0.2604, 0.4294, 0.9833], ["O", 0.1391, 0.3327, 0.5319], ["B", 0.0883, 0.4278, 0.8013], ["Nb", 0.7593, 0.5173, 0.5032], ["B", 0.5707, 0.9724, 0.6405], ["O", 0.1282, 0.0826, 0.1664], ["O", 0.5231, 0.5282, 0.1652], ["B", 0.3677, 0.9872, 0.1464], ["O", 0.9127, 0.0776, 0.2382], ["B", 0.0835, 0.0279, 0.8688], ["O", 0.8406, 0.8919, 0.7098], ["B", 0.0393, 0.8071, 0.4289], ["O", 0.0526, 0.7416, 0.8127], ["O", 0.076, 0.3313, 0.8579], ["B", 0.2808, 0.2052, 0.3793], ["O", 0.7685, 0.7753, 0.3079], ["O", 0.4793, 0.7164, 0.1735], ["O", 0.6948, 0.4353, 0.381], ["O", 0.3288, 0.1244, 0.4375], ["O", 0.7612, 0.3187, 0.1748], ["O", 0.1345, 0.0823, 0.7855], ["B", 0.8746, 0.1051, 0.337], ["O", 0.1047, 0.5218, 0.8556], ["O", 0.0624, 0.9213, 0.8647], ["O", 0.7094, 0.7151, 0.8071], ["O", 0.896, 0.7093, 0.1824], ["O", 0.1565, 0.6307, 0.1569], ["B", 0.7441, 0.8005, 0.0329], ["Nb", 0.7844, 0.7502, 0.4533], ["Nb", 0.4769, 0.0812, 0.4528], ["O", 0.4586, 0.208, 0.7319], ["Nb", 0.0456, 0.7474, 0.1737], ["O", 0.9037, 0.6472, 0.872], ["O", 0.8298, 0.5095, 0.0262], ["O", 0.5397, 0.3425, 0.1275], ["O", 0.2281, 0.1861, 0.2855], ["Nb", 0.3987, 0.345, 0.7097], ["O", 0.5049, 0.9617, 0.5528], ["Nb", 0.9879, 0.1046, 0.1054], ["B", 0.7367, 0.2777, 0.0778], ["Nb", 0.1738, 0.2118, 0.8587], ["O", 0.738, 0.2791, 0.5896], ["O", 0.4324, 0.8997, 0.1568], ["O", 0.2987, 0.0176, 0.2261], ["O", 0.6149, 0.0716, 0.661], ["O", 0.8935, 0.1647, 0.8179], ["Nb", 0.7248, 0.8694, 0.7947], ["B", 0.4481, 0.6103, 0.1732], ["O", 0.2558, 0.2605, 0.7518], ["Nb", 0.8156, 0.3576, 0.334], ["O", 0.8723, 0.0323, 0.4183], ["B", 0.0737, 0.3469, 0.6188], ["O", 0.3168, 0.3873, 0.5871], ["O", 0.5971, 0.8895, 0.7091], ["O", 0.9799, 0.2486, 0.1066], ["O", 0.066, 0.0924, 0.9568], ["Nb", 0.8734, 0.97, 0.5592], ["O", 0.0475, 0.8755, 0.119], ["O", 0.6737, 0.643, 0.4692], ["O", 0.8403, 0.2095, 0.3575], ["Nb", 0.6017, 0.2255, 0.6573], ["B", 0.3721, 0.1469, 0.0118], ["O", 0.5336, 0.0601, 0.3285], ["O", 0.807, 0.2962, 0.9952], ["B", 0.759, 0.4589, 0.7457], ["O", 0.9099, 0.4374, 0.2417], ["O", 0.7459, 0.875, 0.5257], ["O", 0.2703, 0.6423, 0.0088], ["O", 0.3427, 0.5826, 0.1771], ["B", 0.5003, 0.4427, 0.1013], ["B", 0.5458, 0.2534, 0.0634], ["Nb", 0.9087, 0.4018, 0.0923], ["B", 0.2704, 0.6598, 0.1312], ["B", 0.4007, 0.7951, 0.1644], ["B", 0.2471, 0.3449, 0.513], ["O", 0.7036, 0.6955, 0.0243], ["O", 0.8433, 0.0976, 0.6236], ["O", 0.8681, 0.6249, 0.4997], ["O", 0.5442, 0.2033, 0.5107], ["B", 0.0952, 0.8823, 0.5974], ["O", 0.8769, 0.4175, 0.4584], ["O", 0.0922, 0.4282, 0.6915], ["Nb", 0.1569, 0.547, 0.0001], ["O", 0.4518, 0.4562, 0.0029], ["O", 0.1186, 0.827, 0.5042], ["O", 0.3774, 0.4315, 0.8323], ["O", 0.7716, 0.8567, 0.9456], ["O", 0.4608, 0.212, 0.0109], ["B", 0.0031, 0.6918, 0.8964], ["O", 0.5375, 0.3752, 0.6598], ["O", 0.7075, 0.0226, 0.8563], ["O", 0.7012, 0.2314, 0.7839], ["O", 0.9333, 0.8228, 0.4617], ["Nb", 0.7761, 0.1419, 0.9064], ["O", 0.0454, 0.4532, 0.067], ["O", 0.8559, 0.0794, 0.0201], ["Nb", 0.7656, 0.6123, 0.913], ["O", 0.0624, 0.7748, 0.3267], ["O", 0.3764, 0.047, 0.0538], ["O", 0.7072, 0.4934, 0.8376], ["O", 0.2939, 0.7693, 0.1565], ["O", 0.845, 0.3922, 0.7496], ["O", 0.1392, 0.8569, 0.6942], ["O", 0.7256, 0.5005, 0.6487]]}, "structure_after_r2scan": {"lattice_angstrom": [[13.247, 0.563, -0.195], [0.563, 11.744, 0.17], [-0.195, 0.17, 12.116]], "sites_fractional": [["O", 0.3104, 0.1725, 0.0161], ["O", 0.9899, 0.2825, 0.6096], ["O", 0.0565, 0.6971, 0.9857], ["O", 0.9892, 0.9435, 0.5832], ["B", 0.0956, 0.8419, 0.7719], ["B", 0.2113, 0.138, 0.2417], ["B", 0.3785, 0.435, 0.9802], ["B", 0.8019, 0.7758, 0.1643], ["O", 0.6584, 0.2096, 0.0719], ["O", 0.7262, 0.8422, 0.1069], ["O", 0.2562, 0.3637, 0.4371], ["Nb", 0.8492, 0.2551, 0.6227], ["O", 0.2778, 0.4261, 0.0038], ["O", 0.1587, 0.3155, 0.5835], ["B", 0.1014, 0.4244, 0.8169], ["Nb", 0.7404, 0.4833, 0.5014], ["B", 0.5671, 0.9775, 0.6204], ["O", 0.1259, 0.1145, 0.1857], ["O", 0.4834, 0.4963, 0.2461], ["B", 0.3688, 0.9927, 0.2065], ["O", 0.9187, 0.0775, 0.2089], ["B", 0.137, 0.0186, 0.8731], ["O", 0.8033, 0.9134, 0.6747], ["B", 0.0091, 0.7903, 0.4143], ["O", 0.0419, 0.7502, 0.7904], ["O", 0.1137, 0.3229, 0.8793], ["B", 0.2637, 0.2597, 0.3889], ["O", 0.7883, 0.737, 0.2688], ["O", 0.441, 0.6944, 0.2693], ["O", 0.7051, 0.4356, 0.3456], ["O", 0.3251, 0.1738, 0.4427], ["O", 0.7885, 0.3258, 0.1427], ["O", 0.2015, 0.0712, 0.8053], ["B", 0.8604, 0.0789, 0.3019], ["O", 0.1253, 0.5237, 0.8649], ["O", 0.1019, 0.916, 0.856], ["O", 0.7588, 0.7407, 0.8053], ["O", 0.8928, 0.7466, 0.1155], ["O", 0.1495, 0.6535, 0.1654], ["B", 0.6859, 0.8005, 0.0125], ["Nb", 0.7753, 0.7192, 0.4217], ["Nb", 0.463, 0.1131, 0.4357], ["O", 0.4868, 0.2105, 0.7403], ["Nb", 0.0337, 0.7647, 0.1478], ["O", 0.9296, 0.6331, 0.8682], ["O", 0.8584, 0.4979, 0.0197], ["O", 0.5463, 0.3189, 0.1834], ["O", 0.2109, 0.241, 0.2936], ["Nb", 0.4147, 0.3549, 0.7363], ["O", 0.5032, 0.9819, 0.5306], ["Nb", 0.0126, 0.0833, 0.0938], ["B", 0.7424, 0.2691, 0.0619], ["Nb", 0.2206, 0.2028, 0.8925], ["O", 0.7009, 0.3215, 0.5548], ["O", 0.4055, 0.8938, 0.2613], ["O", 0.2925, 0.0595, 0.2518], ["O", 0.6221, 0.0658, 0.6511], ["O", 0.9131, 0.1773, 0.7618], ["Nb", 0.6985, 0.8886, 0.7826], ["B", 0.4129, 0.5892, 0.2417], ["O", 0.3026, 0.2597, 0.7969], ["Nb", 0.8114, 0.3337, 0.3132], ["O", 0.8662, 0.9918, 0.3752], ["B", 0.07, 0.3404, 0.6355], ["O", 0.3163, 0.3973, 0.6206], ["O", 0.5841, 0.8795, 0.6873], ["O", 0.9839, 0.2513, 0.0671], ["O", 0.1147, 0.0817, 0.9648], ["Nb", 0.8518, 0.9489, 0.5343], ["O", 0.0513, 0.9104, 0.1108], ["O", 0.6687, 0.6297, 0.4371], ["O", 0.7969, 0.176, 0.32], ["Nb", 0.6052, 0.2386, 0.6452], ["B", 0.403, 0.1296, 0.0617], ["O", 0.5051, 0.1029, 0.3032], ["O", 0.7845, 0.2674, 0.9595], ["B", 0.7449, 0.488, 0.7101], ["O", 0.9269, 0.4062, 0.2591], ["O", 0.7365, 0.8582, 0.483], ["O", 0.2643, 0.6527, 0.0277], ["O", 0.3171, 0.5764, 0.2057], ["B", 0.4897, 0.4202, 0.1644], ["B", 0.5627, 0.2366, 0.1063], ["Nb", 0.9469, 0.3986, 0.1068], ["B", 0.2603, 0.6719, 0.1513], ["B", 0.3768, 0.7891, 0.2382], ["B", 0.2441, 0.3613, 0.5497], ["O", 0.7052, 0.6819, 0.0025], ["O", 0.8316, 0.1147, 0.5569], ["O", 0.8482, 0.5778, 0.4858], ["O", 0.5365, 0.2209, 0.5043], ["B", 0.0739, 0.8682, 0.5771], ["O", 0.8549, 0.3469, 0.463], ["O", 0.066, 0.4265, 0.7115], ["Nb", 0.1702, 0.5477, 0.0138], ["O", 0.4504, 0.4461, 0.059], ["O", 0.0913, 0.8143, 0.4792], ["O", 0.4066, 0.4335, 0.871], ["O", 0.6394, 0.8638, 0.9285], ["O", 0.4838, 0.1911, 0.0542], ["B", 0.0109, 0.6954, 0.8817], ["O", 0.5332, 0.3926, 0.6694], ["O", 0.7443, 0.0226, 0.8536], ["O", 0.73, 0.2286, 0.7369], ["O", 0.9171, 0.7858, 0.4627], ["Nb", 0.823, 0.143, 0.8684], ["O", 0.0681, 0.467, 0.0915], ["O", 0.9148, 0.0659, 0.9757], ["Nb", 0.7976, 0.6082, 0.9069], ["O", 0.0195, 0.7738, 0.303], ["O", 0.4116, 0.0235, 0.1109], ["O", 0.7369, 0.5025, 0.8217], ["O", 0.287, 0.7807, 0.1815], ["O", 0.8256, 0.4247, 0.6673], ["O", 0.1357, 0.8526, 0.6693], ["O", 0.6773, 0.5408, 0.6351]]}, "run_times": ["r²SCAN and HSE06 on the channel's crystal in our DFT code (8 atoms): 8 s on 16 vCPUs (Intel Xeon).", "melt, quench and vibrations of the glass with PET-MAD, 6 runs (116 atoms): 2,376 to 4,167 s each on 4 vCPUs (AMD EPYC).", "r²SCAN relaxation of the glass in our DFT code, 6 runs (116 atoms): 283 to 1,138 s each on 16 vCPUs (AMD EPYC, Intel Xeon).", "levels of the glass in our DFT code, once with HSE06 and twice with dielectric-dependent PBE0, 6 runs (116 atoms): 295 to 1,042 s each on 16 vCPUs (AMD EPYC, Intel Xeon).", "melt and quench of the insulator on the channel with PET-MAD, 10 runs (290 atoms): 1,034 to 2,126 s each on 16 vCPUs (AMD EPYC, Intel Xeon).", "r²SCAN relaxation of the stack in our DFT code, 10 runs (386 atoms): 298 to 836 s each on 16 vCPUs (AMD EPYC, Intel Xeon)."]}